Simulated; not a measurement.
{"formula": "Ba2Pt5Si", "space_group": "I4mm", "property": "orbital make-up of the electronic states", "method": {"name": "r²SCAN, with Löwdin's projections of the states", "program": "our DFT code", "known_error": "In our tests on 61 crystals, our DFT code and VASP agreed within 0.05 eV on a centre and 1 point on a share nine times in ten, but another choice of orbitals often changes a share by 10 to 60% of itself, and typically moves a centre by 0.1 eV, or by 0.3 for an early metal's d and 0.7 for a metal's p."}, "notes": ["Our DFT code projects the states on free atoms' orbitals, made orthogonal by Löwdin's method, and our own script averages over energy, so counts and shares are approximate.", "A shell's centre is the mean energy of the middle 80% of its filled states, over all its element's atoms, and its marks are the means around their 10% and 90% points. Its count includes its share of the bonds, so a formally empty shell has one too.", "Energies are from the Fermi level, and states are counted down to −12 eV, or −17 for Ba 5p and Si 3p. A shell may have gaps between its marks, so its centre is a mean and needn't be a level. Weight in a distant band can pull a mark far out, and the centre too.", "Densities of states are of both spins, and are converged to about 5%, except beside narrow peaks and in dips. Those at the Fermi level are averaged over about 0.1 eV, so beside a steep edge they take in its tail.", "The rest of the states lies in shells that aren't named, such as most elements' outer s, or in no orbital, as between the atoms. Most metals' empty p shells aren't projected on, so their neighbours' counts and shares take in part of that weight.", "The empty d shell of Ba is projected on for the shares, and not for the counts.", "The d shell of Ba is wide enough to take in part of the neighbours' states, so its weight at the Fermi level can be too high.", "These states are calculated without spin–orbit coupling, which would split Ba 5p and Pt 5d."], "values": {"filled_shells": {"Ba 5p": {"electrons_per_atom": 6.0, "centre_eV": -12.91, "lower_mark_eV": -13.3, "upper_mark_eV": -11.4}, "Pt 5d": {"electrons_per_atom": 9.2, "centre_eV": -2.65, "lower_mark_eV": -4.5, "upper_mark_eV": -1.1}, "Si 3p": {"electrons_per_atom": 2.9, "centre_eV": -3.79, "lower_mark_eV": -6.3, "upper_mark_eV": -0.7}}, "states_at_the_fermi_level_per_eV_per_atom": 0.33, "mean_states_per_eV_per_atom_in_ranges_from_the_fermi_level": {"−1.5 to 0 eV": 0.92, "−0.3 to 0 eV": 0.42, "0 to 0.3 eV": 0.26, "0 to 1.5 eV": 0.26}, "shares_at_the_fermi_level_percent": {"Pt 5d": 49, "Si 3p": 15, "Ba 5d": 13, "the rest": 24}, "states_at_the_fermi_level_per_eV_per_atom_of_its_element": {"Ba 5d": 0.17, "Pt 5d": 0.26, "Si 3p": 0.38}}, "structure": {"cell": {"a": 5.848, "c": 10.649}, "sites": [["Ba", "4b", 0, 0.5, 0], ["Pt", "2a", 0, 0, 0.0639], ["Pt", "8c", 0.2361, 0.2361, 0.2525], ["Si", "2a", 0, 0, 0.8375]], "relaxed_in": "r²SCAN", "starting_structure": "a calculated one from the Alexandria database"}, "ground_state": {"method": "r²SCAN", "program": "our DFT code", "energy_above_hull_meV_per_atom": 99, "magnetic_order": "none"}, "notes_on_the_results": {"notes": ["Within 1.5 eV of the Fermi level the density of states, per eV and atom and averaged over about 0.1 eV, is highest (2.11) at the lower end of that range. Within 1.5 eV of the Fermi level it is lowest (0.15) at +0.60 eV."]}, "run_times": {"this_property": ["Our DFT code, r²SCAN single point with density of states, 2 runs (8 atoms, 7×7×7 k-mesh, 13×13×13 k-mesh for the density of states): 19 to 20 s each on 16 vCPUs (AMD EPYC).", "Of these, the runs added for the analysis of the shells (methods run: r²SCAN) used 5.3 vCPU-minutes.", "Of these, the runs added for the analysis of the Fermi level (methods run: r²SCAN) used 5.1 vCPU-minutes.", "A calculation may also rest on runs that weren't added for it."]}}